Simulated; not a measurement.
{"formula": "NdCuOTe", "space_group": "P4/nmm", "property": "phonon spectrum", "method": {"name": "harmonic phonons by finite displacements in r²SCAN", "program": "Our DFT code for the forces and phonopy 4.13 for the interpolation, with our own scripts for the force constants and sums", "known_error": "In our tests of r²SCAN, 11 of 136 crystals with a measured structure had an imaginary mode, and in 7 crystals whose lowest mode was at 20i to 73i cm⁻¹, VASP's lay within 9 cm⁻¹ of it."}, "notes": ["The force constants are from frozen waves at 7 distinct wavevectors, on a superlattice that is at least 11 Å across.", "The LO–TO splitting is from Born charges and ε∞ found by perturbation theory in our DFT code with r²SCAN.", "The optical frequencies at Γ are without the shift of the longitudinal modes.", "The zone's boundary is listed only where a wave doubles the cell.", "The dispersion's lines are in the reciprocal axes of the conventional cell, and run from Γ up to the wave that doubles the primitive cell. A point with * is interpolated, which is least sure for the lowest branches, and can make a real mode imaginary. At ζ = 0 the longitudinal modes have their shift for that direction.", "A negative frequency is an imaginary one.", "Our tests of these vibrations against measurement had no crystal with a partly filled 4f shell in the core.", "The values leave out spin–orbit coupling.", "The remaining notes are on the crystal's structure and ground state.", "Nd is calculated as trivalent, with its 4f electrons held in the core, so their moment and levels are left out. Its PAW file is pslibrary's, regenerated with an added f projector that was set by agreement with VASP.", "r²SCAN puts Cu's and Ag's filled d levels too high, so such a compound's gap is typically 0.6 to 1.1 eV too narrow, and can close.", "With spin–orbit coupling a gap in r²SCAN is usually too narrow, so it needn't be nearer the real one than the gap without.", "The ground state's values with spin–orbit coupling are our DFT code's without it, plus the changes that VASP finds in r²SCAN, since our DFT code can't add it with our PAW files that hold 4f electrons in the core."], "caution": "Some of these results are doubtful; see the notes after them.", "structure": {"origin_choice": 2, "cell": {"a": 4.111, "c": 9.396}, "sites": [["Nd", "2c", 0.25, 0.25, 0.3771], ["Cu", "2a", 0.75, 0.25, 0], ["O", "2b", 0.75, 0.25, 0.5], ["Te", "2c", 0.25, 0.25, 0.8223]], "relaxed_in": "r²SCAN", "starting_structure": "a calculated one from the Materials Project"}, "values": {"has_imaginary_modes": true, "most_imaginary_frequency_cm-1": -17, "most_imaginary_at": "Z", "highest_frequency_cm-1": 531, "optical_frequencies_at_gamma_cm-1": [30, 30, 60, 60, 80, 105, 115, 115, 122, 122, 135, 135, 139, 144, 180, 332, 332, 340, 431, 459, 459], "highest_longitudinal_frequency_at_gamma_cm-1": 523, "frequencies_at_zone_boundary_cm-1": {"Z": [-17, -17, 40, 40, 58, 58, 58, 59, 106, 112, 112, 126, 126, 133, 133, 147, 155, 181, 333, 333, 339, 459, 459, 523], "R": [31, 31, 56, 56, 74, 74, 88, 88, 105, 105, 123, 123, 146, 146, 150, 150, 183, 183, 347, 347, 401, 401, 469, 469], "X": [31, 31, 52, 52, 76, 76, 93, 93, 105, 105, 123, 123, 146, 146, 147, 147, 183, 183, 350, 350, 402, 402, 466, 466], "A": [38, 38, 58, 58, 93, 93, 110, 110, 118, 118, 137, 137, 150, 150, 151, 151, 198, 198, 313, 313, 313, 313, 529, 529], "M": [38, 38, 56, 56, 93, 93, 111, 111, 118, 118, 136, 136, 150, 150, 150, 150, 199, 199, 312, 312, 313, 313, 531, 531]}, "dispersion_cm-1": {"(ζ, 0, 0)": {"ζ = 0": [0, 0, 0, 30, 30, 60, 63, 80, 105, 115, 122, 122, 130, 135, 135, 139, 144, 180, 332, 340, 410, 431, 459, 459], "ζ = 1/24*": [-5, 8, 15, 30, 33, 60, 63, 79, 105, 115, 122, 124, 130, 135, 136, 139, 144, 179, 333, 340, 411, 429, 458, 460], "ζ = 1/8*": [11, 21, 32, 41, 45, 63, 66, 75, 102, 116, 121, 132, 134, 134, 139, 141, 145, 176, 337, 339, 415, 419, 455, 465], "ζ = 1/4*": [32, 35, 37, 56, 57, 74, 76, 83, 97, 118, 119, 131, 139, 143, 143, 145, 158, 174, 338, 352, 388, 437, 444, 472], "ζ = 3/8*": [32, 34, 53, 54, 59, 83, 89, 92, 97, 114, 120, 127, 142, 145, 146, 147, 175, 181, 341, 366, 375, 426, 453, 472], "ζ = 1/2": [31, 31, 52, 52, 76, 76, 93, 93, 105, 105, 123, 123, 146, 146, 147, 147, 183, 183, 350, 350, 402, 402, 466, 466]}, "(ζ, ζ, 0)": {"ζ = 0": [0, 0, 0, 30, 30, 60, 63, 80, 105, 115, 122, 122, 130, 135, 135, 139, 144, 180, 332, 340, 410, 431, 459, 459], "ζ = 1/24*": [-6, 13, 19, 32, 33, 60, 64, 78, 103, 117, 123, 123, 130, 136, 136, 139, 144, 179, 331, 341, 414, 427, 457, 462], "ζ = 1/8*": [14, 36, 44, 47, 47, 66, 72, 74, 97, 125, 129, 131, 132, 138, 141, 142, 145, 174, 325, 341, 405, 436, 443, 476], "ζ = 1/4*": [36, 46, 54, 57, 71, 71, 82, 92, 105, 130, 132, 136, 138, 144, 145, 147, 165, 180, 314, 336, 367, 399, 482, 501], "ζ = 3/8*": [37, 41, 55, 58, 87, 91, 92, 103, 114, 128, 135, 137, 147, 148, 149, 149, 189, 193, 309, 324, 331, 342, 518, 522], "ζ = 1/2": [38, 38, 56, 56, 93, 93, 111, 111, 118, 118, 136, 136, 150, 150, 150, 150, 199, 199, 312, 312, 313, 313, 531, 531]}, "(0, 0, ζ)": {"ζ = 0": [0, 0, 0, 30, 30, 60, 60, 88, 105, 115, 115, 122, 122, 135, 135, 139, 160, 180, 332, 332, 340, 459, 459, 523], "ζ = 1/8*": [-8, -8, 16, 32, 32, 60, 60, 86, 105, 115, 115, 123, 123, 135, 135, 140, 160, 180, 332, 332, 340, 459, 459, 523], "ζ = 1/4*": [-13, -13, 31, 35, 35, 59, 59, 80, 105, 113, 113, 124, 124, 134, 134, 142, 158, 180, 333, 333, 340, 459, 459, 523], "ζ = 3/8*": [-16, -16, 39, 39, 45, 59, 59, 70, 106, 112, 112, 126, 126, 134, 134, 145, 156, 181, 333, 333, 339, 459, 459, 523], "ζ = 1/2": [-17, -17, 40, 40, 58, 58, 58, 59, 106, 112, 112, 126, 126, 133, 133, 147, 155, 181, 333, 333, 339, 459, 459, 523]}}, "density_of_states": {"bin_width_cm-1": 40, "percent_of_modes": [8, 16, 16, 28, 7, 0, 0, 2, 9, 4, 2, 4, 4, 1], "percent_imaginary": 0.1}, "mean_frequency_cm-1": null, "zero_point_energy_meV_per_atom": null, "vibrational_entropy_J_per_K_mol_atoms": null, "isochoric_heat_capacity_J_per_K_mol_atoms": null}, "ground_state": {"method": "r²SCAN", "program": "our DFT code", "energy_above_hull_meV_per_atom": 23, "magnetic_order_without_4f_moments": "none"}, "notes_on_the_results": {"notes": ["There are imaginary modes at 1 of the 7 wavevectors that were calculated. The lowest calculated mode is 17i cm⁻¹ at Z. It has 35% of its kinetic energy on Nd, 31% on Cu and 31% on Te, and moves the atoms mostly perpendicular to c. Cu moves furthest. So the crystal would probably distort at 0 K, unless zero-point motion prevents it. Heat can make such a structure stable, which harmonic phonons can't show.", "The sums over the modes don't count as values, since they need every mode to be real. With every imaginary mode taken as a real one of the same size, the sums over the zone give a mean frequency of 180 cm⁻¹, a zero-point energy of 33.5 meV per atom, and at 298 K an entropy of 36.8 and a heat capacity of 22.8 J/(K·mol of atoms). The lowest gap in the spectrum runs from 199 to 309 cm⁻¹.", "The remaining notes are on the crystal's structure and ground state.", "The ground state's band edges weren't searched for again with spin–orbit coupling, so its gap with that may be too wide."]}, "run_times": {"this_property": ["Our DFT code, r²SCAN single point, 9 runs (8 atoms, 144 k-points): 10 to 29 s each on 4 vCPUs (AMD EPYC), summing to 3.5 min.", "Our DFT code, r²SCAN single point, 22 runs: from 14 s (16 atoms, 72 k-points) to 52 s (32 atoms, 36 k-points) on 16 vCPUs (AMD EPYC), summing to 10 min.", "Our DFT code, r²SCAN DFPT permittivity and Born charges with their ground state (8 atoms, 100 k-points, 400-point k-mesh for the field's response in a reduced basis, 1,176-point k-mesh for the sum of the electric susceptibility): 2.5 min on 4 vCPUs (AMD EPYC).", "phonopy, phonon spectrum and thermal properties from given force constants (8 atoms): 2 s on 4 vCPUs (Intel Xeon).", "phonopy, phonon density of states from given force constants (8 atoms): 2 s on 4 vCPUs (Intel Xeon).", "phonopy, phonon dispersion from given force constants (8 atoms): 1 s on 4 vCPUs (Intel Xeon).", "Together these used 3.2 vCPU-hours."]}}